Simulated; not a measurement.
{"formula": "KBePO4", "space_group": "Pna2_1", "property": "point defect", "of": {"defect": "C on O's site", "site": ["O", "4a", 0.009, 0.5914, 0.0126]}, "method": {"name": "HSE06 supercell at one k-point, with the atoms held where r²SCAN left them after a search in PBEsol, and corrected for its size", "program": "VASP 6.6.1, with our DFT code for the band gap and the permittivities, and pydefect 0.10.1 for the correction"}, "notes": ["Only the nearest neighbours are listed, so longer bonds may be left out.", "The remaining notes are on the crystal's structure and ground state.", "The gap in r²SCAN is typically 20 to 30% too narrow, by our tests."], "caution": "Some of these results are doubtful; see the notes after them.", "structure": {"cell": {"a": 8.342, "b": 8.503, "c": 4.93}, "sites": [["K", "4a", 0.0019, 0.2133, 0], ["Be", "4a", 0.1836, 0.4113, 0.5112], ["P", "4a", 0.191, 0.5813, 0.0126], ["O", "4a", 0.009, 0.5914, 0.0126], ["O", "4a", 0.241, 0.2388, 0.6096], ["O", "4a", 0.2474, 0.043, 0.2255], ["O", "4a", 0.2486, 0.4513, 0.2085]], "relaxed_in": "r²SCAN", "starting_structure": "a measured one from the Crystallography Open Database"}, "values": {"host_band_gap_eV": 7.21, "stable_charges": [2, 1, 0, -1, -2], "transition_levels": [{"charges": "+2/+1", "above_valence_band_eV": 1.69, "below_conduction_band_eV": 5.52}, {"charges": "+1/0", "above_valence_band_eV": 3.96, "below_conduction_band_eV": 3.24}, {"charges": "0/-1", "above_valence_band_eV": 4.51, "below_conduction_band_eV": 2.7}, {"charges": "-1/-2", "above_valence_band_eV": 6.05, "below_conduction_band_eV": 1.16}]}, "ground_state": {"method": "r²SCAN", "program": "our DFT code", "energy_above_hull_meV_per_atom": 0, "magnetic_order": "none"}, "notes_on_the_results": {"notes": ["Charges from +2 to −2 were calculated, in a supercell of 56 atoms whose images lie 9.7 Å apart. There, at one mean-value k-point, away from Γ, VASP relaxed 17 defect structures with PBEsol, and then, with r²SCAN, the best at each charge that the defect held. A relaxation stops, often at its first step in the second functional, once it is predicted to gain under 4 meV more in the first or 8 meV in the second, and that gain is counted. One that runs out of steps may have up to 50 meV left. The size correction (after Kumagai and Oba) uses a static permittivity of 6.0 to 7.0 by axis. Of three sites it is on the one that is lowest at a charge of −2, by 0.04 and 0.22 eV in PBEsol. Its other charges were started only there, and on another site its levels may differ. Of the four sites that O has, only three were calculated.", "VASP then ran HSE06 on five of the defect's structures and on the perfect cell, with the atoms held. Those are the states that were stable in r²SCAN or might become so, and the hybrid hasn't tested any other charge. The valence-band top is the perfect cell's highest level, moved by r²SCAN's step from its k-point to the true top, and the gap of 7.2 eV is HSE06's by our DFT code.", "As the Fermi level rises through the gap, the defect's charge goes from +2 to +1, then 0, then −1, then −2. (+2/+1) lies 1.69 eV above the valence-band top and 5.52 eV below the conduction-band bottom. (+1/0) lies 3.96 eV above the valence-band top and 3.24 eV below the conduction-band bottom. (0/−1) lies 4.51 eV above the valence-band top and 2.70 eV below the conduction-band bottom. (−1/−2) lies 6.05 eV above the valence-band top and 1.16 eV below the conduction-band bottom.", "Counting from the valence-band top, the study from r²SCAN's energies, in the same gap, has (+2/+1) at 1.61 eV; (+1/0) at 3.99 eV; (0/−1) at 4.27 eV; (−1/−2) at 6.07 eV.", "At a charge of −2, it has 1 P at 1.59 Å and 1 Be at 1.66 Å, where O had 1 P at 1.52 Å and 1 Be at 1.61 Å, and lies 0.4 Å off the site, and 2 O atoms have moved 0.6 to 0.7 Å off their sites. At a charge of −1, with one unpaired electron and 69% of the atoms' spin on one C, it has 1 P at 1.66 Å and 1 Be at 1.72 Å, where O had 1 P at 1.52 Å and 1 Be at 1.61 Å, and lies 0.4 Å off the site. At a charge of 0, it has 1 O at 1.60 Å, 1 P at 1.70 Å and 1 Be at 1.74 Å, where O had 1 P at 1.52 Å and 1 Be at 1.61 Å, and lies 0.6 Å off the site. At a charge of +1, with one unpaired electron and 67% of the atoms' spin on one C, it has 1 O at 1.45 Å and 1 Be at 1.80 Å, where O had 1 P at 1.52 Å and 1 Be at 1.61 Å (of which 1 P is now 1.78 Å away), and lies 0.7 Å off the site, and one O atom has moved 0.8 Å towards the defect's site. At a charge of +2, it has 1 O at 1.31 Å, where O had 1 P at 1.52 Å and 1 Be at 1.61 Å (of which 1 Be is now 1.86 Å away and 1 P is now 1.85 Å away), and lies 0.8 Å off the site, and one O atom has moved 0.9 Å towards the defect's site.", "At a charge of +2, HSE06 leaves a force of 0.8 eV/Å, net of any in the perfect cell, on an atom, so that state might gain up to some tenths of an eV by relaxing.", "HSE06 often makes so wide a gap too narrow, by a few tenths of an eV or, in the widest, by over 2 eV, so levels may lie further from one edge or both than is given, and one just inside the true gap may be missed."], "on_the_method": {"known_error": "Only two deep acceptors' levels were checked, which were 0.06 and 0.13 eV deeper than measured."}}, "run_times": {"this_property": ["Our DFT code, r²SCAN single point (28 atoms, 24 k-points): 12 s on 4 vCPUs (AMD EPYC).", "Our DFT code, HSE06 single point (28 atoms, 16 k-points): 62 s on 16 vCPUs (AMD EPYC).", "Our DFT code, r²SCAN single point with band energies (28 atoms, 54 k-points, bands at 4 k-points): 21 s on 4 vCPUs (AMD EPYC).", "Our DFT code, r²SCAN DFPT Γ-point phonons, permittivity and Born charges with their ground state (28 atoms, 24 k-points, further k-points of its own for the field's response): 67 s on 16 vCPUs (AMD EPYC).", "pydefect, finite-size charge corrections, 22 runs: 2 to 3 s each on 4 vCPUs, summing to 53 s.", "Its runs, timed or not, include those on the perfect crystal, and the semilocal search for the defect's structures."]}}